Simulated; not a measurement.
{"formula": "CaFeB", "space_group": "P4/nmm", "property": "relaxed structure and formation energy", "method": {"name": "r²SCAN+rVV10", "program": "dft", "known_error": "On layered crystals in our tests, it missed measured formation enthalpies by 0.08 eV per atom and volumes by 1.9% on average. Its competing phases and elements may have used any of our builds. Put on one zero, their energies agreed within 0.13 meV per atom in nine of ten, but about one magnetic run in fifty ended in another state."}, "notes": ["A learned potential took the relaxation's first steps, and DFT finished it. No distortion of lower symmetry was looked for, except any that an order of spins or orbitals brings, so the crystal may be unstable against one.", "The hull is built from a list of measured and predicted phases of these elements, in the same method. Most of those were relaxed by a learned potential and then loosely by DFT, which in a few left the potential's cell as it was.", "In our tests the cohesive energies of 22 transition metals missed by 0.4 eV per atom on average, and a compound carries its elements' errors in proportion.", "The states at the Fermi level are averaged over about 0.1 eV.", "Our list of phases has no other structure of this formula, so none was compared.", "r²SCAN puts the magnetic metals Cr, Fe and Co too low in energy beside many of their compounds, so one that has been made can seem unstable, most of all where that element is among its competing phases. In our tests, the formation energies of CoSb, Co₂P, Zr₂Co, HfCo₂, FeGe, FeSi and Cr₃Si lay about 0.1 to 0.2 eV per atom above measured ones, but those of Pt's alloys with Cr or Fe (CrPt₃, FePt, FePt₃ and Fe₃Pt) lay about as far below.", "r²SCAN+rVV10 can give a metal moments that are too large, or that the real one lacks, and can choose the wrong order."], "caution": "Some of these results are doubtful; see the notes after them.", "structure": {"origin_choice": 2, "cell": {"a": 3.609, "c": 8.094}, "sites": [["Ca", "2c", 0.25, 0.25, 0.2932], ["Fe", "2a", 0.75, 0.25, 0], ["B", "2c", 0.25, 0.25, 0.898]], "relaxed_in": "r²SCAN+rVV10", "before_relaxation": {"source": "a calculated one, made by putting other elements into a structure from the Materials Project or the Crystallography Open Database and relaxing it with the learned potential PET-OMat", "space_group": "P4/nmm", "origin_choice": 2, "cell": {"a": 3.665, "c": 8.075}, "sites": [["Ca", "2c", 0.25, 0.25, 0.2886], ["Fe", "2a", 0.75, 0.25, 0], ["B", "2c", 0.25, 0.25, 0.905]]}}, "values": {"formation_energy_eV_per_atom": -0.137, "energy_above_hull_meV_per_atom": 90, "cohesive_energy_eV_per_atom": 4.62, "band_gap_eV": 0.0, "states_at_fermi_level_per_eV_per_atom": 0.56, "unenhanced_sommerfeld_coefficient_mJ_per_K2_per_mol_of_atoms": 1.32, "density_g_per_cm3": 3.36, "volume_Å3_per_atom": 17.57, "magnetic_order": "ferromagnetic", "kind_of_order_is_decided_in_this_method": false, "net_moment_μB_per_formula_unit": 1.02, "dimensions_of_bonding": 2, "is_polar": false, "nearest_neighbours_Å": {"Fe–B": 1.98, "Ca–Fe": 2.98}, "neighbours": {"Ca": "4 Fe at 2.98 Å, 5 B (4 at 2.98 and 1 at 3.20 Å) and 4 Ca at 3.61 Å", "Fe": "4 B at 1.98 Å, 4 Fe at 2.55 Å and 4 Ca at 2.98 Å", "B": "4 Fe at 1.98 Å and 4 Ca at 2.98 Å"}, "lowest_mixture_of_other_formulas": [{"formula": "Fe2B", "space_group": "I4/mcm", "share_of_atoms": 0.5, "formation_energy_eV_per_atom": -0.257, "structure_is_from": "the Materials Project"}, {"formula": "Ca", "share_of_atoms": 0.292}, {"formula": "CaB4", "space_group": "P4/mbm", "share_of_atoms": 0.208, "formation_energy_eV_per_atom": -0.472, "structure_is_from": "the Materials Project"}], "energy_above_that_mixture_meV_per_atom": 90}, "notes_on_the_results": {"notes": ["The strongest bonds, judged by their lengths, form layers, and the shortest contact between those is Ca–Ca at 4.21 Å.", "The formation energy is relative to fcc Ca, ferromagnetic bcc Fe and α-rhombohedral B.", "The relaxed crystal is itself among the listed phases, one from Alexandria.", "The magnetic order is undecided, since the lowest states are too close to rank with confidence."]}, "run_times": {"relaxation_and_ground_state": ["r²SCAN+rVV10 single point, 10 runs (6 atoms): from 4 s (100 k-points, spin-polarised) to 30 s (384 k-points, spin-polarised, light settings) on 4 vCPUs, summing to 2.0 min.", "r²SCAN+rVV10 single point, 9 runs (spin-polarised, light settings): from 6 s (12 atoms, 256 k-points) to 16 s (24 atoms, 128 k-points) on 16 vCPUs (AMD EPYC), summing to 91 s.", "r²SCAN+rVV10 single point, 2 runs (spin-polarised, light settings): 3 s (12 atoms, 256 k-points) and 3 s (24 atoms, 128 k-points) on one H100 GPU.", "r²SCAN+rVV10 relaxation, 3 runs (6 atoms, spin-polarised): from 27 s (384 k-points, 7 steps) to 1.8 min (784 k-points, 5 steps) on 4 vCPUs (Intel Xeon), summing to 3.4 min.", "r²SCAN+rVV10 relaxation, 2 runs (spin-polarised): 13 s (6 atoms, 784 k-points, 7 steps) and 25 s (12 atoms, 392 k-points, 6 steps) on 16 vCPUs (AMD EPYC).", "r²SCAN+rVV10 single point with band energies (6 atoms, 784 k-points, bands at 205 k-points, spin-polarised): 22 s on 4 vCPUs (Intel Xeon 6975P-C).", "Together these used 58 vCPU-minutes and 6 s of an H100."]}}